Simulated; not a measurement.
{"formula": "ZnIn2GeN4", "space_group": "I-42m", "property": "Seebeck coefficient against doping and temperature", "of": {"carriers": "electrons"}, "method": {"name": "Boltzmann equation at a constant relaxation time, on r²SCAN's bands with spin–orbit coupling", "program": "The DFT code and BoltzTraP2 26.3.1", "known_error": "In our tests on 18 doped crystals with gaps under 1 eV in r²SCAN, it missed 76 measured coefficients by 24 μV/K in the median, and nine in ten by under 100."}, "notes": ["BoltzTraP2 interpolated the bands from 242 k-points that symmetry leaves distinct, and misses further points near the edges by about 2 meV.", "Each mass is that of one parabolic band with as many electrons and the same conductivity or Seebeck coefficient. Those are of the electrons alone, and count the undoped crystal's own among them.", "The values without an axis are for grains of all orientations side by side.", "While one sign of carrier conducts, the coefficient depends on how the relaxation time changes with energy, and not on its length. The second set of values has scattering in proportion to the density of states, which in doped crystals missed measurements by more, nearly always falling short, and sometimes had the wrong sign.", "The highest power factor is sought among the dopings of 10¹⁷ to 10²¹ per cm³ that give the coefficient the carriers' own sign, and leave the Fermi level within 0.5 eV of the gap.", "Doping only moves the Fermi level in the static crystal's bands, which is crude at 10²¹ per cm³. Phonon drag and polarons are left out, and whether the crystal can be so doped or so heated isn't calculated."], "caution": "Some of these results are doubtful; see the notes after them.", "values": {"net_doping_per_cm3": [1e+18, 1e+19, 1e+20, 1e+21], "seebeck_coefficient_microvolt_per_K": {"300 K": [-201, -67, null, null], "600 K": [-292, -126, null, null], "900 K": [-326, -173, null, null]}, "seebeck_coefficient_with_scattering_by_density_of_states_microvolt_per_K": {"300 K": [-149, -31, null, null], "600 K": [-230, -71, null, null], "900 K": [-272, -108, null, null]}, "seebeck_coefficient_by_axis_microvolt_per_K": {"a": {"300 K": [-201, -67, null, null], "600 K": [-292, -125, null, null], "900 K": [-327, -172, null, null]}, "c": {"300 K": [-202, -68, null, null], "600 K": [-294, -127, null, null], "900 K": [-324, -175, null, null]}}, "conductivity_over_relaxation_time_1e18_per_ohm_m_s": {"300 K": [0.26, 2.2, null, null], "600 K": [0.23, 2.1, null, null], "900 K": [0.24, 1.9, null, null]}, "conductivity_over_relaxation_time_by_axis_1e18_per_ohm_m_s": {"a": {"300 K": [0.27, 2.3, null, null], "600 K": [0.24, 2.1, null, null], "900 K": [0.25, 2.0, null, null]}, "c": {"300 K": [0.24, 2.0, null, null], "600 K": [0.22, 1.9, null, null], "900 K": [0.23, 1.8, null, null]}}, "undoped_seebeck_coefficient_microvolt_per_K": {"600 K": -496, "900 K": -317}, "undoped_seebeck_coefficient_with_scattering_by_density_of_states_microvolt_per_K": {"600 K": -581, "900 K": -356}, "undoped_seebeck_coefficient_by_axis_microvolt_per_K": {"a": {"600 K": -513, "900 K": -329}, "c": {"600 K": -458, "900 K": -290}}, "undoped_conductivity_over_relaxation_time_1e18_per_ohm_m_s": {"600 K": 0.0041, "900 K": 0.096}, "undoped_conductivity_over_relaxation_time_by_axis_1e18_per_ohm_m_s": {"a": {"600 K": 0.0042, "900 K": 0.099}, "c": {"600 K": 0.0039, "900 K": 0.092}}, "undoped_carriers_of_each_sign_per_cm3": {"600 K": 1.6e+16, "900 K": 4.2e+17}, "fermi_level_above_the_conduction_band_bottom_eV": {"300 K": [0.02, 0.15, null, null], "600 K": [-0.04, 0.13, null, null], "900 K": [-0.11, 0.1, null, null]}, "conductivity_mass_in_electron_masses": {"300 K": [0.11, 0.13, null, null], "600 K": [0.12, 0.14, null, null], "900 K": [0.13, 0.15, null, null]}, "seebeck_mass_in_electron_masses": {"300 K": [0.097, 0.11, null, null], "600 K": [0.1, 0.11, null, null], "900 K": [0.11, 0.12, null, null]}, "highest_power_factor_over_relaxation_time_1e10_W_per_m_K2_s": {"300 K": 1.2, "600 K": 3.3, "900 K": 6.0}, "doping_at_that_power_factor_per_cm3": {"300 K": 3e+18, "600 K": 9e+18, "900 K": 2e+19}, "seebeck_coefficient_at_that_power_factor_microvolt_per_K": {"300 K": -134, "600 K": -132, "900 K": -128}, "gap_of_these_bands_eV": 0.77}, "structure": {"cell": {"a": 4.774, "c": 9.396}, "sites": [["Zn", "2a", 0, 0, 0], ["In", "4d", 0, 0.5, 0.25], ["Ge", "2b", 0, 0, 0.5], ["N", "8i", 0.2318, 0.2318, 0.3896]], "relaxed_in": "r²SCAN", "starting_structure": "a calculated one from the Alexandria database"}, "ground_state": {"method": "r²SCAN", "program": "dft", "energy_above_hull_meV_per_atom": 47, "magnetic_order": "none"}, "notes_on_the_results": {"notes": ["The undoped crystal's own electrons and holes change the coefficient by 10 μV/K or more up to 10¹⁸ per cm³ at 900 K, and the second set's often at heavier doping and lower temperature too. Those values hang on the gap, and on giving electrons and holes the same relaxation time. r²SCAN usually makes a gap too narrow. HSE06 gives these bands a gap of 1.54 eV.", "The bands have a gap of 0.77 eV, against a gap of 0.77 eV without spin–orbit coupling.", "Within 0.3 eV of their bottom, the conduction bands have minima at Γ (one valley).", "The undoped values hang on the gap, and the coefficient above all on the assumption that electrons and holes have the same relaxation time. At 600 K they hold only for a perfect crystal, since a real one's defects can outnumber so few carriers. At 300 K the gap is too wide for the sums to give them.", "A null Seebeck coefficient at one doping is where the Fermi level would lie over 0.5 eV beyond the gap, which wasn't calculated.", "The remaining notes are on the crystal's structure and ground state.", "At its size, the gap in r²SCAN is typically 20 to 40% too narrow, by our tests, and can be under half the real one."]}, "run_times": {"this_property": ["r²SCAN+SOC single point with band energies, 4 runs (8 atoms, 200 k-points): from 15 s (bands at 48 k-points) to 56 s (bands at 121 k-points) on 4 vCPUs, summing to 2.2 min.", "BoltzTraP2, band interpolation and Boltzmann transport (8 atoms, 12 bands, 242 irreducible k-points): 25 s on 4 vCPUs (AMD EPYC).", "BoltzTraP2, band interpolation and search for valleys (8 atoms, 12 bands, 242 irreducible k-points): 21 s on 4 vCPUs (AMD EPYC).", "Together these used 12 vCPU-minutes."]}}